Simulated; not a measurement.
{"formula": "Mg4TeSe3", "space_group": "R3m", "property": "point defect", "of": {"defect": "interstitial Mg"}, "method": {"name": "HSE06 supercell at one k-point, with the atoms held where r²SCAN+rVV10 left them after a search in PBEsol, and corrected for its size", "program": "VASP 6.6.1, with our DFT code for the band gap and the permittivities, and pydefect 0.10.1 for the correction", "known_error": "This sort of defect wasn't checked systematically, but donors' levels deeper than 0.1 eV were 0.3 eV from measured ones on average, and anion vacancies' 0.5 eV."}, "notes": ["Charges from +2 to 0 were calculated, in a supercell of 56 atoms whose images lie 11.3 Å apart. There, at one mean-value k-point, away from Γ, VASP relaxed seven defect structures with PBEsol, and then, with r²SCAN+rVV10, the best at each charge that the defect held. A relaxation stops, often at its first step in the second functional, once it is predicted to gain under 4 meV more in the first or 8 meV in the second, and that gain is counted. One that runs out of steps may have up to 50 meV left. The size correction (after Kumagai and Oba) uses a static permittivity of 6.9.", "Only its likeliest places were calculated, so a lower one may have been missed. Only the nearest neighbours are listed, so longer bonds may be left out.", "The remaining notes are on the crystal's structure and ground state.", "The gap in r²SCAN+rVV10 is typically 20 to 30% too narrow, by our tests.", "With spin–orbit coupling a gap in r²SCAN+rVV10 is usually too narrow, so it needn't be nearer the real one than the gap without."], "caution": "Some of these results are doubtful; see the notes after them.", "structure": {"cell": {"a": 4.278, "c": 42.023}, "sites": [["Mg", "3a", 0, 0, 0], ["Mg", "3a", 0, 0, 0.2403], ["Mg", "3a", 0, 0, 0.4936], ["Mg", "3a", 0, 0, 0.7467], ["Te", "3a", 0, 0, 0.3065], ["Se", "3a", 0, 0, 0.0611], ["Se", "3a", 0, 0, 0.5547], ["Se", "3a", 0, 0, 0.8078]], "relaxed_in": "r²SCAN+rVV10", "starting_structure": "a calculated one, made by putting other elements into a structure from the Materials Project or the Crystallography Open Database and relaxing it with the learned potential PET-OMat"}, "values": {"host_band_gap_eV": 2.46, "stable_charges": [2, 1, 0], "further_charges_may_be_stable": true, "transition_levels": [{"charges": "+2/+1", "above_valence_band_eV": null, "below_conduction_band_eV": null}, {"charges": "+1/0", "above_valence_band_eV": null, "below_conduction_band_eV": null}]}, "ground_state": {"method": "r²SCAN+rVV10", "program": "our DFT code", "energy_above_hull_meV_per_atom": 37, "magnetic_order": "none"}, "notes_on_the_results": {"notes": ["VASP then ran HSE06 on three of the defect's structures and on the perfect cell, with the atoms held. Those are the states that were stable in r²SCAN or might become so, and the hybrid hasn't tested any other charge. The valence-band top is the perfect cell's highest level, moved by r²SCAN's step from its k-point to the true top, and the gap of 2.5 eV is HSE06's by our DFT code. These values leave out spin–orbit coupling, which narrows the ground state's gap by 0.27 eV.", "A carrier that is widely spread in r²SCAN isn't shown to be localised in the hybrid. In so small a cell its exchange with itself and the size correction then make its level too deep, so that isn't settled.", "As the Fermi level rises through the gap, the defect's charge goes from +2 to +1, then 0. (+2/+1) isn't settled, and came out 2.26 eV above the valence-band top and 0.19 eV below the conduction-band bottom. (+1/0) isn't settled, and came out 2.29 eV above the valence-band top and 0.17 eV below the conduction-band bottom. No negative state was found to be stable in the gap.", "Counting from the valence-band top, the study from r²SCAN+rVV10's energies, in the same gap, has (+2/+1) not settled; (+1/0) not settled. Not all of that study's levels are settled.", "At a charge of +2, it has 1 Se at 2.56 Å and 3 Te at 2.71 Å. At a charge of +1, with one unpaired electron and 42% of the atoms' spin on one Mg, it has 3 Te at 2.90 Å, 4 Mg at 2.92 to 2.95 Å and 3 Se at 3.20 to 3.25 Å. At a charge of 0, it has 4 Mg at 2.81 to 2.84 Å and 3 Te at 2.83 Å.", "At a charge of +1 the structure wasn't relaxed in the hybrid, and may spread the electron too far in so polar a crystal, so its level may be deeper.", "No run was made at a negative charge, since the search stops where PBEsol shows no level of the defect's own for more electrons, so such a state isn't ruled out.", "HSE06 often makes so wide a gap too narrow, by a few tenths of an eV or, in the widest, by over 2 eV, so levels may lie further from one edge or both than is given, and one just inside the true gap may be missed."]}, "run_times": {"this_property": ["Our DFT code, r²SCAN single point, 2 runs (8 atoms): 5 s (49 k-points) and 6 s (196 k-points) on 4 vCPUs (AMD EPYC 9R45).", "Our DFT code, r²SCAN single point with band energies, 3 runs (8 atoms): from 6 s (49 k-points, bands at 8 k-points) to 15 s (49 k-points, bands at 41 k-points) on 4 vCPUs, summing to 30 s.", "Our DFT code, HSE06 single point with band energies (8 atoms, 49 k-points, bands at 1 k-point): 48 s on 16 vCPUs (Intel Xeon).", "Our DFT code, r²SCAN DFPT Γ-point phonons, permittivity and Born charges with their ground state (8 atoms, 100 k-points, further k-points of its own for the field's response): 5 s on one H100 GPU.", "pydefect, finite-size charge corrections, 13 runs: 2 to 4 s each on 4 vCPUs, summing to 32 s.", "Its runs, timed or not, include those on the perfect crystal, and the semilocal search for the defect's structures."]}}